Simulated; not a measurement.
{"formula": "Na2YAcF8", "space_group": "I-4m2", "property": "band gap", "method": {"name": "HSE06, without phonons or spin–orbit coupling, but for the values that name the coupling", "program": "dft"}, "notes": ["The change that spin–orbit coupling makes to the gap is from HSE06 made self-consistent with it."], "values": {"band_gap_eV": 8.75, "gap_type": "direct", "valence_top_at": "Γ", "conduction_bottom_at": "Γ", "least_direct_gap_eV": 8.75, "band_gap_with_spin_orbit_eV": 8.57, "gap_type_with_spin_orbit": "indirect", "least_direct_gap_with_spin_orbit_eV": 8.74}, "structure": {"cell": {"a": 5.589, "c": 11.24}, "sites": [["Na", "2a", 0, 0, 0], ["Na", "2c", 0, 0.5, 0.25], ["Y", "2b", 0, 0, 0.5], ["Ac", "2d", 0, 0.5, 0.75], ["F", "16j", 0.2382, 0.2348, 0.6183]], "relaxed_in": "r²SCAN", "starting_structure": "a calculated one from the Alexandria database"}, "ground_state": {"method": "r²SCAN", "program": "dft", "energy_above_hull_meV_per_atom": 52, "band_gap_eV": 7.35, "band_gap_with_spin_orbit_eV": 7.26, "magnetic_order": "none"}, "notes_on_the_results": {"on_the_method": {"known_error": "In our tests on 19 halides to which it gave over 6 eV, HSE06 was 2 eV narrower than the measured gap on average."}}, "run_times": {"this_property": ["HSE06 single point with band energies, 2 runs (12 atoms): 12 s (3×3×3 k-mesh, bands at 1 k-point) and 27 s (32 k-points, bands at 2 k-points) on 16 vCPUs (Intel Xeon).", "HSE06+SOC single point with band energies (12 atoms, 3×3×3 k-mesh, bands at 1 k-point): 2.0 min on 32 vCPUs (Intel Xeon).", "Together these used 74 vCPU-minutes."]}}